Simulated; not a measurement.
{"formula": "SrMoO4", "space_group": "P2_1/c", "property": "lattice thermal conductivity", "of": {"temperature_K": 300}, "method": {"name": "the phonons' Boltzmann equation with three-phonon, four-phonon and isotope scattering, and wave-like tunnelling between branches, on forces from r²SCAN", "program": "The DFT code, phono3py 4.13 and FourPhonon 1.3, with our own scripts for the force constants", "known_error": "In our test of r²SCAN near 300 K on 7 crystals with such strongly damped phonons, it was typically a factor of 1.4 from the measured value, and mostly too low."}, "notes": ["The crystal is taken as perfectly ordered, and any mixing of its elements on one kind of site, as in a solid solution, would usually lower the conductivity, and greatly if their masses differ widely.", "The conductivity is a mean over directions, for the perfect lattice as it is at 0 K, whether or not that survives to this temperature.", "The force constants were fitted to the forces in 70 randomly displaced supercells, with Born charges found by perturbation theory with r²SCAN.", "The strongest bonds set the cubic forces' share, which says little of a loosely held atom.", "The carriers' medians are weighted by the heat that each mode carries, and that of the free path needn't be the product of the other two. These medians follow whichever modes still carry the heat, so more scattering can raise them.", "Branches are counted from the lowest at each wavevector.", "The phonons' mesh has 245 wavevectors, and a listed mode's share of the heat is that of all its equivalent wavevectors together. The modes nearest Γ also stand for the longer waves that the mesh misses, so their shares, and those of the lowest frequencies, depend on the mesh. The four-phonon rates are sampled at random, so the lifetime and share of a mode that is scattered mostly that way can be far off.", "Tunnelling between branches is in the conductivity, and is left out of the shares of the heat and of the medians.", "An element's sites are numbered in the order in which the structure lists them.", "Wavevectors q are in the reciprocal axes of the conventional cell.", "The remaining notes are on the crystal's structure and ground state.", "In a wide-gap oxide of Ti, V, Nb, Ta, Mo or W, the gap in r²SCAN is typically 0 to 15% below the measured edge of absorption, by our tests."], "caution": "Some of these results are doubtful; see the notes after them.", "values": {"conductivity_W_per_m_K": 0.98, "conductivity_by_axis_W_per_m_K": {"a": 0.95, "b": 0.99, "c": 1.0}, "principal_conductivities_W_per_m_K": [0.92, 0.99, 1.0], "isotopically_pure_conductivity_W_per_m_K": 0.98, "conductivity_in_100_nm_grains_W_per_m_K": 0.94, "conductivity_by_axis_within_one_100_nm_grain_W_per_m_K": {"a": 0.92, "b": 0.96, "c": 0.98}, "frequency_below_which_heat_is_carried_in_100_nm_grains_cm-1": {"50%": 64, "90%": 331}, "percent_of_heat_by_the_lowest_three_branches_in_100_nm_grains": 46, "lattice_thermal_diffusivity_mm2_per_s": 0.48, "isochoric_heat_capacity_MJ_per_m3_K": 2.05, "heat_carriers": {"median_free_path_nm": 1.6, "median_speed_km_per_s": 1.7, "median_lifetime_ps": 0.98, "percent_of_heat_capacity_that_carries_half_the_heat": 3.2}, "frequency_below_which_heat_is_carried_cm-1": {"50%": 58, "90%": 324}, "percent_of_heat_by_frequency_cm-1": {"0 to 50": 45, "50 to 100": 23, "100 to 150": 10, "150 to 200": 5, "200 to 250": 1, "250 to 300": 3, "300 to 350": 6, "350 to 400": 4, "over 400": 3}, "percent_of_heat_by_branch": {"1": 16, "2": 21, "3": 13, "4": 4, "5": 3, "6": 2, "7 to 72": 42}, "modes_that_carry_the_most_heat": [{"branch": 2, "at": "q = (1/7, 0, −1/5)", "equivalent_wavevectors": 2, "frequency_cm-1": 24, "speed_km_per_s": 3.5, "lifetime_ps": 6.6, "percent_of_heat": 2.8}, {"branch": 3, "at": "q = (1/7, 0, 0)", "equivalent_wavevectors": 2, "frequency_cm-1": 37, "speed_km_per_s": 4.1, "lifetime_ps": 4.2, "percent_of_heat": 2.5}, {"branch": 2, "at": "q = (1/7, 0, 0)", "equivalent_wavevectors": 2, "frequency_cm-1": 23, "speed_km_per_s": 3.3, "lifetime_ps": 6.1, "percent_of_heat": 2.3}, {"branch": 1, "at": "q = (1/7, 1/7, −1/5)", "equivalent_wavevectors": 4, "frequency_cm-1": 24, "speed_km_per_s": 2.7, "lifetime_ps": 5.8, "percent_of_heat": 2.3}, {"branch": 2, "at": "q = (0, 1/7, 0)", "equivalent_wavevectors": 2, "frequency_cm-1": 17, "speed_km_per_s": 2.5, "lifetime_ps": 14, "percent_of_heat": 2.2}, {"branch": 3, "at": "q = (0, 1/7, 0)", "equivalent_wavevectors": 2, "frequency_cm-1": 31, "speed_km_per_s": 4.5, "lifetime_ps": 4.0, "percent_of_heat": 2.1}, {"branch": 2, "at": "q = (1/7, 1/7, −1/5)", "equivalent_wavevectors": 4, "frequency_cm-1": 30, "speed_km_per_s": 3.0, "lifetime_ps": 4.0, "percent_of_heat": 2.0}, {"branch": 3, "at": "q = (1/7, 0, −1/5)", "equivalent_wavevectors": 2, "frequency_cm-1": 33, "speed_km_per_s": 3.8, "lifetime_ps": 4.2, "percent_of_heat": 2.0}], "heat_capacity_weighted_anharmonic_linewidth_percent_of_frequency": 6.9, "cubic_forces_at_classical_thermal_displacements_percent_of_harmonic": 15, "four_phonon_percent_of_heat_carrying_phonons_scattering": 29, "tunnelling_percent_of_conductivity": 47}, "measured": ["Measured on SrMoO4 (I41/a): thermal conductivity 4.2 W/(m K) (in the basal plane, 300 K).", "Measured on SrMoO4 (scheelite, I41/a): thermal conductivity 0.041 W/(cm K) (single crystal, along c).", "Measured on SrMoO4 (tetragonal, I41/a): thermal conductivity 4 W/(m K) (single crystal, along a, 300 K).", "Measured on SrMoO4 (I41/a): thermal conductivity 4.04 W/(m K) (in the basal plane, 295 K, quoted from Flournoy and Brixner 1965).", "Measured on SrMoO4 (I41/a): thermal conductivity 4.16 W/(m K) (along c, 295 K, quoted from Flournoy and Brixner 1965).", "Measured on SrMoO4 (tetragonal, I41/a): thermal conductivity 4.2 W/(m K) (single crystal, along c, 300 K)."], "structure": {"cell": {"a": 7.088, "b": 7.521, "c": 8.726, "beta": 126.66}, "sites": [["Sr", "4e", 0.1727, 0.1522, 0.2731], ["Mo", "4e", 0.3152, 0.6653, 0.1965], ["O", "4e", 0.1239, 0.6498, 0.6116], ["O", "4e", 0.1845, 0.0025, 0.7486], ["O", "4e", 0.3373, 0.6043, 0.0128], ["O", "4e", 0.392, 0.2188, 0.113]], "relaxed_in": "r²SCAN", "starting_structure": "a guess, made by putting other elements into another crystal's structure, and relaxing or resizing it with learned potentials"}, "ground_state": {"method": "r²SCAN", "program": "dft", "energy_above_hull_meV_per_atom": 53, "magnetic_order": "none"}, "notes_on_the_results": {"notes": ["The direction of the lowest principal value lies 2° from the normal to b and c.", "The conductivity would be 26% higher without four-phonon scattering, and unchanged in the relaxation-time approximation.", "Our own correction for the longest sound waves, which phono3py's mesh samples poorly, gives 6% of the conductivity.", "The grains' walls are taken to scatter every phonon. The conductivity in grains includes 0.46 W/(m K) of tunnelling, which was calculated again with the walls' scattering added to the modes' widths. The values by axis within one grain include tunnelling.", "Tunnelling isn't calculated again for the mean values without four-phonon scattering and with one isotope of each element, but is held at 0.46 W/(m K).", "By the fitted force constants, the lowest optical mode at Γ is 44 cm⁻¹, with 62% of its kinetic energy on O (23% on O2 and 23% on O4) and 28% on Sr; and the lowest mode of the waves that double the cell, at q = (0, 0, 1/2), is 25 cm⁻¹, with 42% of its kinetic energy on Sr, 30% on O (12% on O2) and 28% on Mo. Under 40 cm⁻¹ the fit can be off by tens of cm⁻¹, and can hide a weak instability. A mode can be low because its atoms are heavy, so these shares needn't show which atom is held most loosely.", "At 300 K its phonons are strongly damped. Heat then also shifts their frequencies, which is left out, and can change the value by a third or more.", "A separate calculation of its harmonic spectrum, by frozen waves, found no imaginary mode at its own wavevectors.", "The remaining notes are on the crystal's structure and ground state.", "The crystal lies 53 meV per atom above another structure of this formula, one from the Materials Project in space group I4_1/a."]}, "run_times": {"this_property": ["Drawing of randomly displaced supercells: 2 s on 4 vCPUs (Intel Xeon).", "r²SCAN single point, 74 runs: from 9 s (120 atoms, 2 k-points) to 47 s (120 atoms, 2×2×2 k-mesh) on 16 vCPUs (AMD EPYC), summing to 24 min.", "r²SCAN DFPT permittivity and Born charges with their ground state (24 atoms, 30 k-points, further k-points of its own for the field's response): 19 s on 16 vCPUs (AMD EPYC).", "phono3py and FourPhonon, phonon Boltzmann transport with three-phonon scattering and randomly sampled four-phonon processes, after a fit of force constants to given forces (24 atoms, 245 three-phonon q-points): 6.5 min on 16 vCPUs (Intel Xeon).", "Together these used 8.1 vCPU-hours."]}}